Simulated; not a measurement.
{"material": "amorphous TiO₂", "defect": "Os in place of Ti", "method": "These results are calculated by density functional theory, in the hybrid HSE06 unless a key names another functional. The film is modelled by 6 periodic cells, with no surface, which were chosen from 8 for a low energy and a wide gap. First the learned potential PET-MAD-S 1.6 quenched them from the melt at about 50 K/ps, with springs to keep hot anions from pairing. r²SCAN then aged each by keeping whichever of over 100 local disturbances lowered it, and r²SCAN+rVV10 relaxed it to zero stress. Plain r²SCAN then relaxed its atoms once more. Each site is a random Ti atom of a cell. The film only relaxes about the defect, and isn't melted or annealed with it, so an impurity that was there during growth may be bonded otherwise. Our plane-wave PAW DFT code relaxed each charge at fixed volume and spin, first in r²SCAN (500 eV) from distorted starts and from the neighbouring charges' structures, and then in HSE06 (450 eV) from the best of those, at Γ. Spin–orbit coupling and zero-point motion are left out. Charged cells have Kumagai and Oba's correction, and vertical levels that of Gake et al., both in our own code, with the film's dielectric constants from perturbation theory in r²SCAN, at Γ in one to three of its cells.", "known_error": "In our tests, mostly on vacancies, H and main-group guests in oxides and nitrides, a site's thermodynamic level in HSE06 moved by 0.05 eV in VASP at the same structures (root mean square), by 0.2 in a cell four times as large, and by 0.2 with 60% more starts, which moved a mean of six sites by 0.1. Most hardly moved, and a few by 1 eV or more. Those starts moved HSE06's vertical levels by 0.4 eV, and formation energies in both HSE06 and r²SCAN by 0.2, apart from two sites in Si₃N₄. Where we compared them, HSE06's gaps of such cells lay from about 1.5 eV under measured ones (SiO₂ and AlN) to about 1 over (Nb₂O₅), so whether a level near an edge is in a real film's gap isn't settled.", "check_against_measurements": "In HSE06, eleven vertical levels in amorphous oxides were 0.9 eV from measured absorption, photoemission and detrapping energies (root mean square), which misses our bar of 0.6, though an absorption also has the attraction that these leave out. The error in a change was 1.2 eV, against 2.1 for predicting none. HSE06's thermodynamic levels in two silicate glasses failed against redox potentials in melts: under 80% of pairs were in order, and changes were worse than predicting none. A melt compensates each charge and these cells don't, and the errors follow the defect's charge, by about 1 eV for each unit.", "definitions": "A level is the Fermi level at which two relaxed charges are equal in energy, whatever barrier lies between them. A vertical level keeps the atoms of its first charge, and has no attraction between electron and hole. Each method's edges are its own highest filled and lowest empty levels of the same cell with nothing added. They can be tail states, and they and the film's own traps can lie on the miscoordinated atoms that a fast quench leaves. U is the level at which a charge gains an electron less that at which it loses one. It is given only at sites where every carrier is on or beside the defect, and the spin on the Os changes in both steps with no bond between anions made or broken, so its mean needn't be the difference of the mean levels. A carrier counts as spread if under about half of it lies in a sphere of 15 atoms' volume. So small a cell can't hold a shallow, hydrogen-like state. A state with no unpaired electron is spin-restricted. Each method has its own state of each charge, which is the lowest that it found, except that one with a spread carrier has to be 0.7 eV lower to count, and one with a carrier trapped elsewhere 0.5 eV. Charges that weren't tried can be lower, as the film itself can trap further carriers. A bond is any contact within 0.45 Å of the covalent radii's sum that no third atom bridges at over 80°. Formation energies have the Fermi level at the method's own valence edge, and exchange atoms with hcp Os and ω-Ti. They leave out what the glass itself gained, where undoing the defect shows a gain. If the Os held all the change, its formal valence would be the charge plus 4. An atom's spin or share is that in its Voronoi cell.", "charges_tried": ["+2", "+1", "0", "−1", "−2"], "site": "2 of 6", "place_angstrom": [2.18, 9.62, 3.31], "bonds_of_the_Ti_that_was_there_in_r2scan": "O at 1.85, O at 1.92, O at 1.95, O at 1.96, O at 1.97, O at 2.02 Å", "the_host_cells_atoms_by_number_of_bonds_in_r2scan": {"O": {"2": 16, "3": 46, "4": 10}, "Ti": {"5": 8, "6": 26, "7": 2}}, "structure_before_relaxing_made_from_the_r2scan_host": {"lattice_angstrom": [[10.793, -0.065, -0.27], [-0.067, 10.968, -0.284], [-0.276, -0.288, 10.715]], "positions_angstrom": {"O1": [7.68, 6.9, 1.8], "O2": [7.91, 8.21, 5.47], "O3": [10.62, 1.47, -0.19], "O4": [2.48, 8.18, 9.56], "O5": [7.06, 0.1, 5.81], "O6": [9.34, 9.24, 10.44], "O7": [0.48, 2.34, 2.52], "O8": [8.64, 2.74, 4.87], "O9": [9.69, 10.28, 5.7], "O10": [10.11, 0.92, 4.14], "O11": [2.57, 9.88, 7.36], "O12": [8.84, 8.46, 7.78], "O13": [8.07, 4.98, 10.7], "O14": [4.33, 8.24, 6.93], "O15": [4.32, 9.82, 9.29], "O16": [4.97, 2.05, 4.67], "O17": [9.86, 8.01, 3.84], "O18": [8.25, 10.81, 8.24], "O19": [2.88, 0.3, 4.16], "O20": [3.62, 3.24, 7.32], "O21": [2.43, 6.11, 8.13], "O22": [8.29, 9.58, 2.93], "O23": [10.29, 6.23, 5.7], "O24": [3.7, 8.66, 4.06], "O25": [3.19, 6.56, 1.28], "O26": [7.42, 1.4, 3.32], "O27": [0.3, 3.58, 5.52], "O28": [8.16, 3.48, 1.76], "O29": [2.38, 2.29, 10.95], "O30": [8.43, 4.74, 6.47], "O31": [6.6, 2.62, 6.76], "O32": [1.12, 6.57, 0.01], "O33": [5.7, 4.17, 8.3], "O34": [7.05, 7.51, 9.61], "O35": [1.03, 5.68, 3.93], "O36": [1.36, 1.11, 6.26], "O37": [6.39, 9.19, 7.71], "O38": [5.96, 7.65, 3.84], "O39": [5.81, 10.2, 2.46], "O40": [5.01, 2.38, 9.98], "O41": [9.69, 2.17, 7.36], "O42": [9.18, 0.67, 1.75], "O43": [7.97, 2.4, 9.58], "O44": [7.0, 10.34, -0.1], "O45": [4.77, 6.48, 9.31], "O46": [5.75, 0.61, 8.55], "O47": [2.72, 3.16, 4.46], "O48": [0.59, 8.34, 7.14], "O49": [8.39, 5.83, 3.86], "O50": [1.73, 4.38, 1.92], "O51": [5.93, 4.85, 0.42], "O52": [4.22, 0.58, 0.74], "O53": [0.42, 10.17, 2.49], "O54": [2.4, 7.18, 5.72], "O55": [1.58, -0.3, 0.36], "O56": [0.13, 0.1, 8.54], "O57": [4.55, 3.57, 2.22], "O58": [5.46, 7.79, 1.02], "O59": [10.3, 5.99, 1.4], "O60": [1.02, 9.45, 4.84], "O61": [9.71, 6.04, 8.53], "O62": [3.93, 5.65, 4.1], "O63": [3.25, 9.34, 1.69], "O64": [4.84, 5.87, 6.65], "O65": [3.21, 4.57, 9.9], "O66": [4.19, 0.79, 6.79], "O67": [9.92, 4.03, 3.16], "O68": [1.45, 7.81, 3.03], "O69": [10.62, 3.69, 10.07], "O70": [6.11, 4.32, 4.86], "O71": [7.11, 6.44, 7.26], "O72": [6.73, 1.64, 0.95], "Ti73": [6.8, 1.71, 5.08], "Ti74": [9.37, 1.26, 8.88], "Ti75": [3.12, 1.49, 5.43], "Ti76": [2.88, 6.72, -0.52], "Ti77": [1.0, 2.9, 0.78], "Ti78": [0.69, 7.38, 4.84], "Ti79": [9.46, 4.66, 4.98], "Ti80": [4.55, 10.14, 7.52], "Ti81": [5.34, 11.38, 10.14], "Ti82": [0.75, 10.3, 6.89], "Ti83": [3.88, 4.9, 8.06], "Ti84": [4.17, 7.09, 5.09], "Ti85": [10.0, 9.93, 3.7], "Ti86": [7.85, 7.73, 3.62], "Ti87": [5.73, 7.37, 8.01], "Ti88": [4.15, 3.65, 0.41], "Ti89": [9.19, 2.19, 3.0], "Ti90": [4.51, 3.84, 3.96], "Ti91": [1.5, 6.31, 1.97], "Ti92": [8.02, 9.75, 6.44], "Ti93": [6.54, 4.63, 6.6], "Ti94": [3.15, 10.07, -0.01], "Ti95": [9.02, 6.75, 7.08], "Ti96": [10.62, 10.78, 0.53], "Ti97": [1.13, 3.84, 3.64], "Ti98": [7.22, 3.37, 0.14], "Ti99": [9.9, 5.3, 10.18], "Ti100": [4.94, 8.68, 2.54], "Ti101": [7.38, 0.04, 2.01], "Ti102": [5.18, 2.3, 7.91], "Ti103": [2.29, 7.95, 7.55], "Ti104": [6.54, 6.63, 0.21], "Ti105": [10.45, 1.89, 5.76], "Ti106": [7.88, 9.18, 9.34], "Ti107": [8.73, 5.3, 2.02], "Os108": [2.18, 9.62, 3.31]}}, "gap_in_hse06_ev": 4.27, "gap_in_r2scan_ev": 3.01, "levels": [{"charges": "+2/+1", "above_valence_edge_in_hse06_ev": 1.7, "below_conduction_edge_in_hse06_ev": 2.57, "above_valence_edge_in_r2scan_ev": 1.15}, {"charges": "+1/0", "above_valence_edge_in_hse06_ev": 2.65, "below_conduction_edge_in_hse06_ev": 1.62, "above_valence_edge_in_r2scan_ev": 2.06}, {"charges": "0/−1", "above_valence_edge_in_hse06_ev": 3.44, "below_conduction_edge_in_hse06_ev": 0.83, "above_valence_edge_in_r2scan_ev": 2.65}, {"charges": "−1/−2", "above_valence_edge_in_hse06_ev": 3.53, "below_conduction_edge_in_hse06_ev": 0.74, "above_valence_edge_in_r2scan_ev": 2.63}], "vertical_levels": [{"from_charge": "+2", "to_charge": "+1", "above_valence_edge_in_hse06_ev": 3.24, "below_conduction_edge_in_hse06_ev": 1.03}, {"from_charge": "+1", "to_charge": "+2", "above_valence_edge_in_hse06_ev": 0.66, "below_conduction_edge_in_hse06_ev": 3.61}, {"from_charge": "+1", "to_charge": "0", "above_valence_edge_in_hse06_ev": 3.41, "below_conduction_edge_in_hse06_ev": 0.87}, {"from_charge": "0", "to_charge": "+1", "above_valence_edge_in_hse06_ev": 1.87, "below_conduction_edge_in_hse06_ev": 2.4}, {"from_charge": "0", "to_charge": "−1", "above_valence_edge_in_hse06_ev": 4.04, "below_conduction_edge_in_hse06_ev": 0.23}, {"from_charge": "−1", "to_charge": "0", "above_valence_edge_in_hse06_ev": 2.34, "below_conduction_edge_in_hse06_ev": 1.93}, {"from_charge": "−1", "to_charge": "−2", "above_valence_edge_in_hse06_ev": 4.22, "below_conduction_edge_in_hse06_ev": 0.05}, {"from_charge": "−2", "to_charge": "−1", "above_valence_edge_in_hse06_ev": 2.67, "below_conduction_edge_in_hse06_ev": 1.6}], "u_by_charge_in_hse06_ev": {"+1": 0.95, "0": 0.79, "−1": 0.09}, "states_in_hse06": [{"charge": "+2", "unpaired_electrons": 0, "carriers": "on or beside the defect", "lowest_of_the_charges_tried_at_fermi_levels": "below 1.70 eV", "formation_energy_in_r2scan_ev": 4.18, "correction_included_in_hse06_ev": 0.34, "bonds_of_the_added_Os": "O at 1.68, O at 1.89, O at 1.94, O at 1.96, O at 1.98, O at 1.99 Å", "other_minima": [{"uncorrected_energy_over_this_in_hse06_ev": 0.25, "unpaired_electrons": 2}], "unpaired_electrons_tried_in_either_method": [0, 2], "starts": {"HSE06": 2, "r²SCAN": 8}, "largest_force_ev_per_angstrom": 0.043, "relaxed_positions_of_atoms_that_moved_over_0.15_angstrom": {"O20": [3.57, 3.18, 7.17], "Ti75": [3.09, 1.9, 5.86]}}, {"charge": "+1", "unpaired_electrons": 3, "carriers": "on or beside the defect", "lowest_of_the_charges_tried_at_fermi_levels": "above 1.70 eV and below 2.65 eV", "formation_energy_in_r2scan_ev": 5.33, "correction_included_in_hse06_ev": 0.14, "bonds_of_the_added_Os": "O at 1.90, O at 1.90, O at 1.90, O at 1.93, O at 1.96, O at 1.99 Å", "atoms_with_most_spin": [{"atom": "Os108", "spin": 1.98}, {"atom": "O19", "spin": 0.17, "from_the_added_atom_angstrom": 1.9, "bonds": "Ti at 1.75, Os at 1.90 Å"}, {"atom": "O60", "spin": 0.16, "from_the_added_atom_angstrom": 1.9, "bonds": "Os at 1.90, Ti at 2.14, Ti at 2.16, Ti at 2.24 Å"}, {"atom": "O63", "spin": 0.13, "from_the_added_atom_angstrom": 2.0, "bonds": "Ti at 1.87, Os at 1.96, Ti at 2.03 Å"}], "other_minima": [{"uncorrected_energy_over_this_in_hse06_ev": 0.48, "unpaired_electrons": 1}], "unpaired_electrons_tried_in_either_method": [1, 3], "starts": {"HSE06": 2, "r²SCAN": 10}, "largest_force_ev_per_angstrom": 0.034}, {"charge": "0", "unpaired_electrons": 2, "carriers": "on or beside the defect", "lowest_of_the_charges_tried_at_fermi_levels": "above 2.65 eV and below 3.44 eV", "formation_energy_in_r2scan_ev": 7.39, "bonds_of_the_added_Os": "O at 1.90, O at 1.91, O at 2.00, O at 2.00, O at 2.02, O at 2.04 Å", "atoms_with_most_spin": [{"atom": "Os108", "spin": 1.37}, {"atom": "O19", "spin": 0.14, "from_the_added_atom_angstrom": 1.9, "bonds": "Ti at 1.73, Os at 1.90 Å"}, {"atom": "O68", "spin": 0.11, "from_the_added_atom_angstrom": 1.9, "bonds": "Ti at 1.86, Os at 1.91, Ti at 2.05 Å"}], "other_minima": [{"uncorrected_energy_over_this_in_hse06_ev": 0.88, "unpaired_electrons": 4, "carriers": "some trapped elsewhere in the film"}], "unpaired_electrons_tried_in_either_method": [0, 2, 4], "starts": {"HSE06": 2, "r²SCAN": 12}, "largest_force_ev_per_angstrom": 0.029, "relaxed_positions_of_atoms_that_moved_over_0.15_angstrom": {"O48": [0.6, 8.4, 7.31], "Ti84": [4.03, 7.06, 5.17]}}, {"charge": "−1", "unpaired_electrons": 1, "carriers": "on or beside the defect", "lowest_of_the_charges_tried_at_fermi_levels": "above 3.44 eV and below 3.53 eV", "formation_energy_in_r2scan_ev": 10.04, "correction_included_in_hse06_ev": -0.06, "bonds_of_the_added_Os": "O at 1.94, O at 1.95, O at 2.01, O at 2.04, O at 2.04, O at 2.06 Å", "atoms_with_most_spin": [{"atom": "Os108", "spin": 0.77}], "other_minima": [{"uncorrected_energy_over_this_in_hse06_ev": 0.18, "unpaired_electrons": 3, "carriers": "some trapped elsewhere in the film"}], "unpaired_electrons_tried_in_either_method": [1, 3, 5], "starts": {"HSE06": 2, "r²SCAN": 12}, "largest_force_ev_per_angstrom": 0.027, "relaxed_positions_of_atoms_that_moved_over_0.15_angstrom": {"O17": [9.89, 8.02, 3.67], "O19": [2.91, 0.15, 4.31], "O24": [3.73, 8.48, 4.03], "O32": [1.17, 6.44, -0.09], "O38": [6.1, 7.71, 3.72], "O48": [0.57, 8.46, 7.46], "O54": [2.23, 7.21, 5.77], "O59": [10.33, 5.89, 1.29], "O60": [0.86, 9.47, 4.98], "O68": [1.36, 7.78, 2.72], "Ti78": [0.72, 7.46, 4.5], "Ti84": [3.94, 7.03, 5.23], "Ti91": [1.52, 6.17, 1.83], "Os108": [2.1, 9.45, 3.36]}}, {"charge": "−2", "unpaired_electrons": 0, "carriers": "on or beside the defect", "lowest_of_the_charges_tried_at_fermi_levels": "above 3.53 eV", "formation_energy_in_r2scan_ev": 12.68, "correction_included_in_hse06_ev": -0.07, "bonds_of_the_added_Os": "O at 1.95, O at 1.99, O at 2.03, O at 2.05, O at 2.06, O at 2.06 Å", "other_minima": [{"uncorrected_energy_over_this_in_hse06_ev": 0.16, "unpaired_electrons": 2, "carriers": "some trapped elsewhere in the film"}, {"uncorrected_energy_over_this_in_hse06_ev": 0.42, "unpaired_electrons": 4, "carriers": "some trapped elsewhere in the film"}], "unpaired_electrons_tried_in_either_method": [0, 2, 4], "starts": {"HSE06": 3, "r²SCAN": 13}, "largest_force_ev_per_angstrom": 0.035, "relaxed_positions_of_atoms_that_moved_over_0.15_angstrom": {"O9": [9.69, 10.39, 5.8], "O17": [9.95, 8.04, 3.66], "O19": [2.86, 0.18, 4.35], "O32": [1.16, 6.45, -0.09], "O35": [1.1, 5.62, 3.8], "O38": [6.11, 7.76, 3.73], "O48": [0.58, 8.47, 7.54], "O54": [2.24, 7.17, 5.8], "O59": [10.33, 5.87, 1.3], "O60": [0.94, 9.42, 5.12], "O68": [1.37, 7.75, 2.67], "Ti78": [0.78, 7.44, 4.47], "Ti84": [3.95, 7.05, 5.24], "Ti85": [10.29, 9.94, 3.75], "Ti91": [1.52, 6.16, 1.84], "Os108": [2.0, 9.45, 3.4]}}]}